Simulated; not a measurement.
{"title": "A matched pair for the selective deposition of Ru: Ru(EtCp)₂, with no inhibitor, on oxidised Ru and on SiOCH", "precursor": "Ru(EtCp)₂ [bis(ethylcyclopentadienyl)ruthenium]", "co-reactant": "H₂ [hydrogen]", "series": ["Selective deposition: Ru(EtCp)₂ [bis(ethylcyclopentadienyl)ruthenium], with no inhibitor, on two surfaces. The first is each member in turn, and the second is methylated amorphous SiO₂ (a model of SiOCH), with 2.8 Si–CH₃ and 1.4 OH per nm²"], "method": "Plane-wave PAW DFT, on periodic slabs. Learned potentials quenched any glass and proposed the poses and paths, and r²SCAN+rVV10 refined the lowest, so it gives the structures, bond lengths and charges. The other functionals' energies are single points on those structures, with hybrids only where the slab has a gap. A lower pose or path may exist, and only a few sorts of first reaction were searched.", "known_errors": "Such calculations failed our test of whether they predict a measured selectivity. A kinetic rule, which we fixed beforehand, turned their energies into a call of growth on one surface, on the other, or with no selectivity. It was right for 22 of 50 published cases (44%), where always saying “no selectivity” is right for 25. Of the 25 selective cases it got 6 and had 3 backwards, and it called 9 of the other 25 selective. Where all the functionals agreed it was right for 19 of 38. On 24 further cases it got 11, as does that same guess. This tests the slabs, the energies and that rule together, and says nothing of any one energy's accuracy. The simpler comparisons of rates that are given here weren't tested themselves, and neither they nor the methods' agreement should be read as a forecast of whether or where a film grows. Each surface is one small, ideal patch, which is taken to stay as it is. A rate is that of the most reactive site that was found, however scarce, so a face with few such sites can seem as reactive as one with many. Steps, grain boundaries, dirt, later reactions, the precursor's decomposition in the gas and the growth of nuclei are left out, so a ratio of first steps' rates isn't a film's selectivity. This method's transition states missed our check against measurements: r²SCAN+rVV10 put 18 of 19, mostly of small molecules on silicon and metals, lower against the gas than experiments do, and was off by 0.38 eV on average (76% of their mean size, or 3.7 decades in a rate at 250 °C), and rev-vdW-DF2 by 0.30 eV (59%). A second check judged r²SCAN+rVV10's mean errors by pass marks that we fixed beforehand. Its measurements are mostly of small molecules, and its desorptions mostly of weakly bound ones, near 200 K. The 55 free-energy barriers to desorption from metals were 22% off, mostly too high, which passes, but is no better than guessing one value for all (rev-vdW-DF2 was 30% off, mostly too low, and misses). Without Au and Ag r²SCAN+rVV10's error is 32%, which would miss. The 31 on bare oxides and graphite were 18% off, which passes (rev-vdW-DF2 was 29% off, and misses). The 20 prefactors of desorption were 1.5 decades off, mostly too high, which only just passes, but is no better than guessing one value for all. The 16 free-energy barriers to a first reaction on metals were 26% off, mostly too low, which misses (rev-vdW-DF2 was 26% off, mostly too low, and misses). The 14 free-energy barriers to a layer's decomposition on metals were 51% off, mostly too high, which misses, and is no better than guessing one value for all (rev-vdW-DF2 was 50% off, and misses). The worst was four times too high, in a perfect layer that left its fragments no free site, and 3 more layers gave no value. The 10 chances that a precursor reacts at a collision were 4.2 decades off, too high in 8, which misses, and is no better than guessing one value for all (rev-vdW-DF2 was 4.0 decades off, too high in 8, and misses). About half of those references are our estimates from the dose that saturates a face, whereas the calculation is for its best site. The 12 chances that H₂ or CH₄ reacts at a collision with a metal were 1.6 decades off, too high in 12, which passes (rev-vdW-DF2 was 1.0 decades off, too high in 10, and passes). The 43 full layers' densities were 27% off, which misses. On metals the outcome was right for 42 of 43 molecules that react on heating, and 18 of 27 that leave whole, which misses. Another 5 of its slowest cases hadn't ended. No rate was checked for a precursor of Mo, Ru or Hf, on a native oxide, or for any precursor on a layer. The SiOCH slab may not be in its lowest form. ", "definitions": "Energies are electronic ones, in eV, with no zero-point term. A binding energy, a top and a reaction energy count from the surface and the molecule apart, and are negative where they lie lower. A reaction's top is its highest saddle, or what stands in for one, and its products may lie higher still. Its barrier is that top above the whole molecule's bound state, as it's given. No barrier was searched between that state and the gas or a path's start, so the desorption barrier is taken as the binding's size. A reaction's values are those of the site where its path was followed, and its product may lie lower at another. A table of the fastest reaction's rates takes each method's own fastest at each temperature. A star marks what is bound to the surface, and ·H a molecule or ligand that has taken up a hydrogen.", "rates": {"about": "Rates are by transition-state theory, from each named method's energies on r²SCAN+rVV10's structures, with a value for each temperature. The spread is the range of the methods' logarithms. rev-vdW-DF2 and optB88-vdW are close kin, so their agreement shows little. Gases are ideal, with their translation, rigid rotation, symmetry number and spin. Calculated vibrations are r²SCAN+rVV10's harmonic ones, of the whole molecule and of the surface's light atoms that it engages. A small imaginary one counts as real, and any under 50 cm⁻¹ is raised to that. Estimated vibrations come from a rule of ours, which turns a gas's rigid motions into soft vibrations and is fitted to calculated ones, so their prefactors are only typical ones. On 919 calculated states, most of them outside that fit, it misses the free energy's thermal part by 12% on average (about 13-fold in a rate at 280 °C), and by far more with bulky ligands, so it's shifted to match a like calculated state where there is one. Every site is taken to cover 0.2 nm², to match the calculated one, to ignore its neighbours and to trap each molecule that strikes it while it's empty. Desorption follows from that by detailed balance. “At once” marks a constant over kT/h, about 10¹³ s⁻¹, where this theory fails and no spread is given. A reaction's rate is how fast an unreacted site is converted for good, if that were its only reaction. A product can fall back until its by-product leaves, or until a further step uses it up, which is assumed to take a second. Only the time that a site spends unreacted is counted, so a rate can exceed that step's. The rate includes the wait for a molecule, so it can't exceed the collisions, and methods that all reach that limit may still differ on the barrier. Tunnelling, other conformers and a weakly bound molecule's free gliding are left out, so the spread isn't the whole error. These are single steps on an ideal face, and not rates of growth.", "celsius": [150, 250, 350], "pressures_Pa": {"precursor": 10, "co-reactant": 100}}, "surfaces": {"oxidised Ru": {"is": "a disordered RuO₂ layer on Ru(0001), with 3.8 OH per nm² (a model of ruthenium's native oxide)", "note": "This is one patch of 1.6 nm², whose sites differ from each other and from other patches', and it has many forms of much the same energy. Its thickness and oxygen content were set, and not calculated. In r²SCAN+rVV10 some of its Ru have weak moments, which weren't checked against a measurement.", "work_function_eV": {"r²SCAN+rVV10": 5.54}}, "SiOCH": {"is": "methylated amorphous SiO₂ (a model of SiOCH), with 2.8 Si–CH₃ and 1.4 OH per nm²", "note": "This is one patch of 1.5 nm² of one glass, whose sites differ from each other and from other patches'. It has strained small rings, and hollows about 5 Å deep. Its methyls are all on top, where a real low-k film also has them inside, and often pores.", "slab's_band_edges_from_the_vacuum_eV": {"r²SCAN+rVV10": {"highest_filled": -7.73, "lowest_empty": -1.43}, "HSE06-D3(BJ)": {"highest_filled": -8.57, "lowest_empty": -1.24}}}}, "precursor_on_the_clean_surfaces": {"SiOCH": {"cell": "1.45 nm², 109 atoms before the gas, 1×1 k-points and 540 eV", "whole_molecule": {"shortest_distances_Å": {"its C to the face's H": 2.1}, "bader_charge_of_the_bound_molecule_e": 0.03, "binding_energy_eV": {"r²SCAN+rVV10": -0.84, "rev-vdW-DF2": -0.77, "optB88-vdW": -1.1, "HSE06-D3(BJ)": -0.97, "ωB97M-V": -0.9, "spread": "0.33 eV (39%)"}, "vibrations": "calculated", "desorption": {"log10_prefactor_per_second_at_250_C": 17.3, "log10_rate_constant_per_second": {"r²SCAN+rVV10": [8.6, 10.3, 11.4], "rev-vdW-DF2": [9.3, 10.9, 11.9], "optB88-vdW": [5.5, 7.8, 9.3], "HSE06-D3(BJ)": [7.0, 9.0, 10.3], "ωB97M-V": [7.8, 9.6, 10.8], "spread": [3.8, 2.6]}}}, "fastest_reaction_by_r²SCAN+rVV10_at_250_C": {"equation": "O–H* + Ru(EtCp)₂ → O–Ru(EtCp)* + EtCpH", "doubts": ["Some of these results are doubtful; see the notes after them."], "sort": "exchange of its EtCp with the face's O–H", "lengths_at_its_top_Å": {"O–H, parting": 1.24, "H–C, forming": 1.35, "Ru–O, forming": 2.17}, "barrier_eV": {"r²SCAN+rVV10": 2.02, "rev-vdW-DF2": 1.98, "optB88-vdW": 1.91, "HSE06-D3(BJ)": 2.21, "ωB97M-V": 2.35, "spread": "0.44 eV (22%)"}, "top_eV": {"r²SCAN+rVV10": 1.18, "rev-vdW-DF2": 1.2, "optB88-vdW": 0.81, "HSE06-D3(BJ)": 1.24, "ωB97M-V": 1.44, "spread": "0.63 eV (53%)"}, "desorption_barrier_of_the_by_product_eV": {"r²SCAN+rVV10": 1.73, "rev-vdW-DF2": 1.62, "optB88-vdW": 1.71, "HSE06-D3(BJ)": 1.57, "ωB97M-V": 1.57, "spread": "0.16 eV (9%)"}, "vibrations": "calculated", "log10_prefactor_per_second_at_250_C": 12.2, "notes_on_the_results": {"doubts": ["A stretch of its way has no located saddle, and a higher one may lie there."]}}, "log10_rate_of_the_fastest_reaction_per_site_per_second": {"r²SCAN+rVV10": [-18.6, -14.5, -11.5], "rev-vdW-DF2": [-17.8, -13.6, -10.9], "optB88-vdW": [-13.9, -10.6, -8.3], "HSE06-D3(BJ)": [-18.7, -14.3, -11.4], "ωB97M-V": [-19.5, -15.1, -12.5], "spread": [5.6, 4.5, 4.2]}}}, "co_reactant_on_the_clean_surface": {"oxidised Ru": {"whole_molecule": {"shortest_distances_Å": {"its H to the face's Ru": 1.98}, "its_most_stretched_bond": "H–H, by 6%", "bader_charge_of_the_bound_molecule_e": 0.08, "binding_energy_eV": {"r²SCAN+rVV10": -0.27, "rev-vdW-DF2": -0.15, "optB88-vdW": -0.15, "spread": "0.12 eV (44%)"}, "vibrations": "calculated", "desorption": {"log10_rate_constant_per_second": {"r²SCAN+rVV10": ["at once", "at once", "at once"], "rev-vdW-DF2": ["at once", "at once", "at once"], "optB88-vdW": ["at once", "at once", "at once"]}}}, "fastest_reaction_by_r²SCAN+rVV10_at_250_C": {"equation": "OH* + H₂ → H* + H₂O", "sort": "condensation of its H–H with the face's O–H group", "lengths_at_its_top_Å": {"H–H, parting": 0.86, "H–O, forming": 1.56, "Ru–H, forming": 1.87}, "barrier_eV": {"r²SCAN+rVV10": 0.54, "rev-vdW-DF2": 0.55, "optB88-vdW": 0.61, "spread": "0.07 eV (13%)"}, "top_eV": {"r²SCAN+rVV10": 0.27, "rev-vdW-DF2": 0.4, "optB88-vdW": 0.46, "spread": "0.19 eV (70%)"}, "reaction_energy_with_the_by_product_in_the_gas_eV": {"r²SCAN+rVV10": 0.39, "rev-vdW-DF2": 0.43, "optB88-vdW": 0.5, "spread": "0.11 eV (28%)"}, "desorption_barrier_of_the_by_product_eV": {"r²SCAN+rVV10": 1.27, "rev-vdW-DF2": 1.13, "optB88-vdW": 1.16, "spread": "0.14 eV (11%)"}, "vibrations": "calculated", "log10_prefactor_per_second_at_250_C": 12.2}, "log10_rate_of_the_fastest_reaction_per_site_per_second": {"r²SCAN+rVV10": [-0.8, 0.0, 0.5], "rev-vdW-DF2": [-2.4, -1.3, -0.6], "optB88-vdW": [-3.0, -1.8, -1.0], "spread": [2.2, 1.8, 1.5]}, "other_reactions": [{"equation": "H₂ → H* + H*", "r²SCAN+rVV10": {"top_eV": -0.2, "reaction_energy_eV": -0.72}, "notes_on_the_results": {"doubts": ["At 250 °C its product mostly falls back."]}}]}}, "co_reactant_on_what_the_precursor_leaves_at_250_C": {"oxidised Ru": {"the_fragment": "It's the product of Ru(EtCp)₂ → C₁₄H₁₇Ru* + H*, by C–H scission. The fragment is taken as given. By r²SCAN+rVV10 at 250 °C and 10 Pa it forms at 10^3.5 s⁻¹ for each site, and falls back at 10^0.3 s⁻¹. That first reaction has doubts of its own. An atom that is called the face's may be the fragment's.", "doubts": ["Some of these results are doubtful; see the notes after them."], "whole_molecule": {"shortest_distances_Å": {"its H to the face's O": 2.69}, "bader_charge_of_the_bound_molecule_e": 0.0, "binding_energy_eV": {"r²SCAN+rVV10": -0.06, "rev-vdW-DF2": -0.06, "optB88-vdW": -0.08, "spread": "0.02 eV"}, "vibrations": "calculated", "desorption": {"log10_prefactor_per_second_at_250_C": 12.5, "log10_rate_constant_per_second": {"r²SCAN+rVV10": [12.8, 12.8, 12.7], "rev-vdW-DF2": [12.8, 12.8, 12.7], "optB88-vdW": [12.6, 12.6, 12.5], "spread": [0.2, 0.2, 0.2]}}}, "fastest_reaction_by_r²SCAN+rVV10_at_250_C": {"equation": "Ru(EtCp)(C₇H₈)* + H₂ → RuH(C₇H₈)* + EtCpH", "doubts": ["Some of these results are doubtful; see the notes after them."], "sort": "transfer of its hydrogen to the fragment's EtCp", "lengths_at_its_top_Å": {"H–H, parting": 0.77, "H–C, forming": 3.62, "Ru–H, forming": 2.24}, "reaction_energy_with_the_by_product_in_the_gas_eV": {"r²SCAN+rVV10": 0.99, "rev-vdW-DF2": 1.01, "optB88-vdW": 1.15, "spread": "0.16 eV (16%)"}, "desorption_barrier_of_the_by_product_eV": {"r²SCAN+rVV10": 0.62, "rev-vdW-DF2": 0.53, "optB88-vdW": 0.72, "spread": "0.19 eV (31%)"}, "vibrations": "calculated", "log10_prefactor_per_second_at_250_C": 11.3, "notes_on_the_results": {"doubts": ["Another proposed path, which might be lower, came to nothing in DFT."]}}, "notes_on_the_results": {"doubts": ["The single point of the bound molecule has a force of 0.10 eV/Å, where the run that made its structure had 0.03."]}}, "SiOCH": {"the_fragment": "It's the product of O–H* + Ru(EtCp)₂ → O–Ru(EtCp)* + EtCpH. The fragment is taken as given. By r²SCAN+rVV10 at 250 °C and 10 Pa it forms at 10^-14.5 s⁻¹ for each site. That first reaction has doubts of its own. An atom that is called the face's may be the fragment's.", "cell": "1.45 nm², 125 atoms before the gas, 1×1 k-points and 540 eV", "whole_molecule": {"shortest_distances_Å": {"its H to the face's Ru": 1.72}, "its_most_stretched_bond": "H–H, by 15%", "bader_charge_of_the_bound_molecule_e": -0.03, "binding_energy_eV": {"r²SCAN+rVV10": -0.53, "rev-vdW-DF2": -0.43, "optB88-vdW": -0.41, "HSE06-D3(BJ)": -0.53, "ωB97M-V": -0.49, "spread": "0.12 eV (23%)"}, "vibrations": "calculated", "desorption": {"log10_prefactor_per_second_at_250_C": 15.3, "log10_rate_constant_per_second": {"r²SCAN+rVV10": [10.1, 11.1, 11.8], "rev-vdW-DF2": [11.3, 12.1, 12.6], "optB88-vdW": [11.5, 12.2, 12.7], "HSE06-D3(BJ)": [10.1, 11.1, 11.8], "ωB97M-V": [10.6, 11.5, 12.1], "spread": [1.4, 1.1, 0.9]}}}, "fastest_reaction_by_r²SCAN+rVV10_at_250_C": {"equation": "Ru(EtCp)* + H₂ → RuH* + EtCpH", "doubts": ["Some of these results are doubtful; see the notes after them."], "sort": "transfer of its hydrogen to the fragment's EtCp", "lengths_at_its_top_Å": {"H–H, parting": 2.02, "H–C, forming": 1.5, "Ru–H, forming": 1.54}, "reaction_energy_with_the_by_product_in_the_gas_eV": {"r²SCAN+rVV10": 3.14, "rev-vdW-DF2": 3.48, "optB88-vdW": 3.49, "HSE06-D3(BJ)": 3.05, "ωB97M-V": 3.08, "spread": "0.44 eV (14%)"}, "the_same_with_the_product_settled_to_a_lower_form_which_the_rates_do_not_use_eV": {"r²SCAN+rVV10": 3.03, "rev-vdW-DF2": 3.35, "optB88-vdW": 3.36, "HSE06-D3(BJ)": 2.93, "ωB97M-V": 2.91, "spread": "0.45 eV (15%)"}, "desorption_barrier_of_the_by_product_eV": {"r²SCAN+rVV10": 3.23, "rev-vdW-DF2": 3.51, "optB88-vdW": 3.51, "HSE06-D3(BJ)": 3.06, "ωB97M-V": 2.91, "spread": "0.60 eV (19%)"}, "vibrations": "calculated", "log10_prefactor_per_second_at_250_C": 13.3, "notes_on_the_results": {"doubts": ["By r²SCAN+rVV10 at 250 °C its product mostly falls back, so its rate rests on the assumed further step, and would be higher if that is quicker.", "Another proposed path, which might be lower, came to nothing in DFT.", "The total spin changes on its way, and that crossing wasn't calculated."]}}, "other_reactions": [{"equation": "Ru(EtCp)* + H₂ → RuH(EtCp)* + H*, with that H on an atom that held the fragment", "doubts": ["Some of these results are doubtful; see the notes after them."], "r²SCAN+rVV10": {"reaction_energy_eV": 0.22}, "notes_on_the_results": {"doubts": ["At 250 °C its product mostly falls back.", "Its reaction energy is that of a lower form of the product, to which no way was calculated."]}}]}}, "comparison": {"about": "These are calculated steps on ideal slabs, and no forecast of whether or where a film grows, even where the methods agree. A rule that we built on such steps called 22 of 50 published cases of selective deposition rightly (44%), where always saying “no selectivity” gets 25. What follows comes from the same states as the rates above. The precursor's uptake is how often an empty site gains it for at least a second. Where the bound molecule stays that long, every collision is assumed to count, less any that a calculated saddle before that state turns back. Otherwise it's the collisions times the chance of its likeliest reaction that leaves its central atom there. It has a range where a product can fall back or carry that atom off, or where the whole molecule, if it ignored its neighbours, would fill most sites but leaves within a second, as the further step that uses that state up takes a second or no time. Where r²SCAN+rVV10 has a by-product leave within that second, its calculated exit is the further step, and gives no range.", "log10_of_the_precursor's_uptake_on_oxidised Ru_over_that_on_SiOCH": {"r²SCAN+rVV10": ["18.7 to 22.7", 17.6, "12.0 to 14.4"], "rev-vdW-DF2": ["16.8 to 19.8", "13.3 to 15.1", "8.3 to 12.0"], "optB88-vdW": ["14.4 to 18.1", 13.7, "8.6 to 11.9"], "spread": [4.6, 4.3]}, "at_250_C": "By r²SCAN+rVV10, on oxidised Ru the precursor is taken up by reacting (Ru(EtCp)₂ → C₁₄H₁₇Ru* + H*, by C–H scission), at very roughly 10^3 s⁻¹. On oxidised Ru the top is approximate, so the rate is rough. On SiOCH the precursor is taken up by reacting (O–H* + Ru(EtCp)₂ → O–Ru(EtCp)* + EtCpH), at under 10^-10 s⁻¹. On SiOCH part of that reaction's way has no calculated top, so the rate may be too high. Its calculated uptake is at least tenfold faster on oxidised Ru by all 3 methods."}, "run_times": {"about": "Measured hours of all the calculations that this pair draws on, most of which other records share. A card is a GPU.", "programs": ["dft", "dft", "PET-MAD-S 1.6.0", "PET-OMat-S 1.0.0", "dft-python", "simple-dftd3 1.7"], "r²SCAN+rVV10": {"core_hours": 4768.27, "card_hours": 7.31}, "rev-vdW-DF2": {"core_hours": 144.16}, "optB88-vdW": {"core_hours": 187.44}, "HSE06-D3(BJ)": {"core_hours": 10.07, "card_hours": 0.12}, "ωB97M-V": {"core_hours": 32.08, "card_hours": 0.28}, "searches, and other runs": {"core_hours": 1046.9, "card_hours": 0.12}}}